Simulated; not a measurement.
{"formula": "TbTaO4", "space_group": "C2/c", "property": "point defect", "of": {"defect": "O vacancy", "site": ["O", "8f", 0.2421, 0.4686, 0.21]}, "method": {"name": "DD-RSH-CAM supercell at one k-point, with the atoms held where r²SCAN left them after a search in PBEsol, and corrected for its size, with a higher spin's energy counted from its closed shell's by a second code", "program": "VASP 6.6.1, with our DFT code for the band gap and the permittivities, our DFT code for the energy of a higher spin against its closed shell, and pydefect 0.10.1 for the correction", "known_error": "Seven anion vacancies' levels were 0.2 eV from measured ones on average. None of those checks against measurement had a state whose energy was counted from its closed shell's by a second code, as one is here."}, "notes": ["Charges from +2 to −2 were calculated, in a supercell of 60 atoms whose images lie 9.9 Å apart. There, at one mean-value k-point, away from Γ, VASP relaxed eleven defect structures with PBEsol, and then, with r²SCAN, the best at each charge that the defect held. A relaxation stops, often at its first step in the second functional, once it is predicted to gain under 4 meV more in the first or 8 meV in the second, and that gain is counted. One that runs out of steps may have up to 50 meV left. The size correction (after Kumagai and Oba) uses a static permittivity of 13 to 30 by axis. Of two sites it is on the one that is lowest at a charge of +2, by 0.03 eV in PBEsol. Its other charges were started only there, and on another site its levels may differ.", "The remaining notes are on the crystal's structure and ground state.", "Tb is calculated as trivalent, with its 4f electrons held in the core, so their moment and levels are left out. Its PAW file is pslibrary's, regenerated with an added f projector that was set by agreement with VASP.", "Tb's filled 4f level can really lie above the anions' bands, and narrow the gap greatly.", "The gap in r²SCAN is usually too narrow, unless a real 4f level lies inside it.", "The ground state's values with spin–orbit coupling are our DFT code's without it, plus the changes that VASP finds in r²SCAN, since our DFT code can't add it with our PAW files that hold 4f electrons in the core."], "caution": "Some of these results are doubtful; see the notes after them.", "values": {"host_band_gap_eV": 6.97, "stable_charges": [2, 1, 0, -1, -2], "transition_levels": [{"charges": "+2/+1", "above_valence_band_eV": 4.25, "below_conduction_band_eV": 2.72}, {"charges": "+1/0", "above_valence_band_eV": 4.66, "below_conduction_band_eV": 2.31}, {"charges": "0/-1", "above_valence_band_eV": 5.96, "below_conduction_band_eV": 1.02}, {"charges": "-1/-2", "above_valence_band_eV": 6.35, "below_conduction_band_eV": 0.62}]}, "structure": {"cell": {"a": 7.01, "b": 10.995, "c": 5.07, "beta": 130.61}, "sites": [["Tb", "4e", 0, 0.1313, 0.25], ["Ta", "4e", 0, 0.6017, 0.25], ["O", "8f", 0.1564, 0.2905, 0.6602], ["O", "8f", 0.2421, 0.4686, 0.21]], "relaxed_in": "r²SCAN", "starting_structure": "a calculated one from the Materials Project"}, "ground_state": {"method": "r²SCAN", "program": "our DFT code", "energy_above_hull_meV_per_atom": 0, "magnetic_order_without_4f_moments": "none"}, "notes_on_the_results": {"notes": ["VASP then ran DD-RSH-CAM on five of the defect's structures and on the perfect cell, with the atoms held. Those are the states that were stable in r²SCAN or might become so, and the hybrid hasn't tested any other charge. The valence-band top is the perfect cell's highest level, moved by r²SCAN's step from its k-point to the true top, and the gap of 7.0 eV is DD-RSH-CAM's by our DFT code. These values leave out spin–orbit coupling, which narrows the ground state's gap by 0.04 eV. The 4f electrons of Tb are held in the core, so any band edge, level or trapping that they would bring is left out. DD-RSH-CAM's share of exact exchange falls from 100% at short range to 23% at long range, which is the inverse of the crystal's electronic permittivity, and is half way between at 0.3 Å. Where a band edge is made of d levels whose shell isn't full, DD-RSH-CAM's gap can be far too wide: by 1 to 3 eV in the monoxides from MnO to NiO (Liu et al., 2020, J. Phys.: Condens. Matter 32, 015502). In our tests it is 0.7 eV too wide in TiO₂, whose shell is empty, and in LiCoO₂, whose cobalt has no moment, it is 6.5 eV where HSE06 gives 4.2.", "As the Fermi level rises through the gap, the defect's charge goes from +2 to +1, then 0, then −1, then −2. (+2/+1) lies 4.25 eV above the valence-band top and 2.72 eV below the conduction-band bottom. (+1/0) lies 4.66 eV above the valence-band top and 2.31 eV below the conduction-band bottom. (0/−1) lies 5.96 eV above the valence-band top and 1.02 eV below the conduction-band bottom. (−1/−2) lies 6.35 eV above the valence-band top and 0.62 eV below the conduction-band bottom.", "Counting from the valence-band top, the study from r²SCAN's energies, in HSE06's gap of 5.7 eV, has (+2/+1) at 3.42 eV; (+1/0) at 3.83 eV; (0/−1) at 5.11 eV; (−1/−2) at 5.56 eV. That puts (+2/+1) 2.28 eV, (+1/0) 1.87 eV, (0/−1) 0.60 eV and (−1/−2) 0.15 eV below HSE06's conduction-band bottom.", "At a charge of +2, its 2 nearest Ta (at first 1.94 to 2.35 Å away) move by 0.1 to 0.6 Å outwards, and its nearest Tb (at first 2.35 Å away) moves about 0.2 Å outwards. At a charge of +1, with one unpaired electron and 62% of the atoms' spin on one Ta, its 2 nearest Ta (at first 1.94 to 2.35 Å away) move about 0.1 Å outwards, and its nearest Tb (at first 2.35 Å away) moves about 0.1 Å outwards. At a charge of 0, its 2 nearest Ta (at first 1.94 to 2.35 Å away) move by under 0.05 Å on average, and its nearest Tb (at first 2.35 Å away) moves by under 0.05 Å on average. At a charge of −1, with one unpaired electron and 74% of the atoms' spin on one Ta, its 2 nearest Ta (at first 1.94 to 2.35 Å away) move about 0.1 Å inwards, and its nearest Tb (at first 2.35 Å away) moves about 0.05 Å inwards. At a charge of −2, with two unpaired electrons and 69% of the atoms' spin on two Ta, its 2 nearest Ta (at first 1.94 to 2.35 Å away) move about 0.15 Å inwards, and its nearest Tb (at first 2.35 Å away) moves about 0.05 Å inwards.", "Where a closed shell's last filled and first empty orbitals lay close in energy and were at least partly localised, our DFT code relaxed it in r²SCAN both without spin and as a triplet. For the charge of −2, where they lay 0.55 eV apart, the triplet was then relaxed in VASP too, and there it lies 0.04 eV lower than the closed shell, and so takes its place. So the spin at −2 is unsure in r²SCAN. Our DFT code then ran DD-RSH-CAM on both spins, each held at its own structure in r²SCAN. The higher spin's energy is VASP's for the closed shell plus our DFT code's difference, and its atoms' spins are our DFT code's, by Hirshfeld's partition. In DD-RSH-CAM the triplet at −2 is 0.23 eV lower than the closed shell, and takes its place. No state with opposed spins and no net moment was sought.", "At a charge of −2, DD-RSH-CAM leaves a force of 0.8 eV/Å, net of any in the perfect cell, on an atom, so that state might gain up to some tenths of an eV by relaxing.", "Each charge's spin was chosen at a k-point that splits degenerate levels, and in PBEsol unless another came close there or a triplet was run as above, so a higher one may be the true one.", "In the study in r²SCAN, the last electron at a charge of −1 and −2 is bound hardly more deeply, if at all, than one that traps itself in the perfect crystal, which gains 0.62 eV with its self-interaction avoided. So it may belong or pass to the host, and those charges may not be stable.", "Another form of this crystal is 4 meV per atom lower, so this one may be unstable to a distortion that this supercell can't hold."]}, "run_times": {"this_property": ["Our DFT code, r²SCAN DFPT permittivity and Born charges with their ground state (12 atoms, 75 k-points, 144-point k-mesh for the field's response in a reduced basis, 672-point k-mesh for the sum of the electric susceptibility): 5.8 min on 4 vCPUs (Intel Xeon Platinum 8488C).", "Our DFT code, RPA@r²SCAN dielectric matrix at one q-point with its ground state (12 atoms, 4 k-points, 1,331 empty bands, 150 eV screening cutoff): 16 s on 16 vCPUs (AMD EPYC).", "Our DFT code, DD-RSH-CAM single point (12 atoms, 45 k-points): 34 s on 16 vCPUs (Intel Xeon).", "Our DFT code, DD-RSH-CAM's screened stand-in single point with band energies (12 atoms, 45 k-points, bands at 5 k-points): 1.8 min on 16 vCPUs (Intel Xeon).", "Our DFT code, r²SCAN single point (12 atoms, 75 k-points): 6 s on 4 vCPUs (AMD EPYC).", "Our DFT code, HSE06 single point with band energies (12 atoms, 45 k-points, bands at 5 k-points): 50 s on 16 vCPUs (AMD EPYC).", "Our DFT code, r²SCAN single point with band energies (12 atoms, 128 k-points, bands at 4 k-points): 6 s on 4 vCPUs (AMD EPYC).", "Our DFT code, r²SCAN DFPT Γ-point phonons, permittivity and Born charges with their ground state (12 atoms, 75 k-points, 144-point k-mesh for the field's response in a reduced basis, 672-point k-mesh for the sum of the electric susceptibility): 3.7 min on 16 vCPUs (AMD EPYC).", "pydefect, finite-size charge corrections, 20 runs: 2 to 3 s each on 4 vCPUs, summing to 52 s.", "Our DFT code, r²SCAN relaxation of a supercell's atoms, to compare its spins, 2 runs (59 atoms, 1 k-point): 71 s (3 steps) and 9.5 min (spin-polarised, 5 steps) on 4 vCPUs (Intel Xeon).", "Our DFT code, DD-RSH-CAM single point of a supercell, to compare its spins, 2 runs (59 atoms, 1 k-point): 5.3 min and 9.3 min (spin-polarised) on 4 vCPUs (Intel Xeon).", "Its runs, timed or not, include those on the perfect crystal, and the semilocal search for the defect's structures."]}}